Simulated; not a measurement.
{"formula": "Ag3Zn2Al3", "space_group": "P-1", "property": "relaxed structure and formation energy", "method": {"name": "r²SCAN", "program": "dft", "known_error": "On alloys and other crystals with few anions or none in our tests, it missed measured formation enthalpies by 0.05 eV per atom and volumes by 1.5% on average. Its competing phases and elements may have used any of our builds. Put on one zero, their energies agreed within 0.13 meV per atom in nine of ten, but about one magnetic run in fifty ended in another state."}, "notes": ["The hull is built from a list of measured and predicted phases of these elements, in the same method. Most of those were relaxed by a learned potential and then loosely by DFT, which in a few left the potential's cell as it was.", "In our tests the cohesive energies of 22 transition metals missed by 0.4 eV per atom on average, and a compound carries its elements' errors in proportion.", "The states at the Fermi level are averaged over about 0.1 eV.", "A label such as Ag1 counts that element's sites, in the structure's order.", "The crystal's structure is within 0.1 Å of space group C2/m.", "The formation energy is relative to fcc Ag, hcp Zn and fcc Al.", "Our list of phases has no other structure of this formula, so none was compared."], "structure": {"cell": {"a": 4.78, "b": 4.961, "c": 6.397, "alpha": 103.9, "beta": 103.48, "gamma": 112.06}, "sites": [["Ag", "1a", 0, 0, 0], ["Ag", "2i", 0.1305, 0.6297, 0.2613], ["Zn", "2i", 0.2512, 0.2514, 0.5028], ["Al", "1e", 0.5, 0.5, 0], ["Al", "2i", 0.3745, 0.8752, 0.7486]], "relaxed_in": "r²SCAN", "before_relaxation": {"source": "a calculated one from the Alexandria database", "space_group": "P-1", "cell": {"a": 4.759, "b": 5.249, "c": 6.324, "alpha": 105.07, "beta": 103.27, "gamma": 111.21}, "sites": [["Ag", "1a", 0, 0, 0], ["Ag", "2i", 0.1281, 0.6264, 0.259], ["Zn", "2i", 0.2508, 0.2506, 0.5004], ["Al", "1e", 0.5, 0.5, 0], ["Al", "2i", 0.376, 0.8769, 0.7486]]}}, "values": {"formation_energy_eV_per_atom": 0.011, "energy_above_hull_meV_per_atom": 51, "cohesive_energy_eV_per_atom": 2.78, "band_gap_eV": 0.0, "states_at_fermi_level_per_eV_per_atom": 0.25, "unenhanced_sommerfeld_coefficient_mJ_per_K2_per_mol_of_atoms": 0.6, "density_g_per_cm3": 6.98, "volume_Å3_per_atom": 15.92, "magnetic_order": "none", "dimensions_of_bonding": 3, "is_polar": false, "nearest_neighbours_Å": {"Ag–Al": 2.72, "Zn–Zn": 2.72}, "neighbours": {"Ag1": "6 Al (2 at 2.72, 2 at 2.79 and 2 at 2.81 Å), 4 Ag (2 at 2.90 and 2 at 2.91 Å) and 2 Zn at 2.91 Å [cuboctahedron]", "Ag2": "5 Al (2 at 2.72, 2 at 2.82 and 1 at 2.84 Å), 4 Zn at 2.75 to 2.86 Å and 3 Ag (1 at 2.90, 1 at 2.91 and 1 at 3.03 Å) [cuboctahedron]", "Zn": "2 Zn at 2.72 Å, 5 Ag at 2.75 to 2.91 Å and 5 Al at 2.79 to 2.88 Å [cuboctahedron]", "Al1": "6 Ag (2 at 2.72, 2 at 2.82 and 2 at 2.84 Å), 4 Al (2 at 2.87 and 2 at 2.88 Å) and 2 Zn at 2.88 Å [cuboctahedron]", "Al2": "5 Ag at 2.72 to 2.82 Å, 4 Zn at 2.79 to 2.87 Å and 3 Al (1 at 2.87, 1 at 2.88 and 1 at 2.91 Å) [cuboctahedron]"}, "lowest_mixture_of_other_formulas": [{"formula": "AgAl", "space_group": "Pmmn", "share_of_atoms": 0.5, "formation_energy_eV_per_atom": -0.043, "structure_is_from": "Alexandria"}, {"formula": "AgZn2", "space_group": "Fd-3m", "share_of_atoms": 0.375, "formation_energy_eV_per_atom": -0.048, "structure_is_by_analogy": true}, {"formula": "Al", "share_of_atoms": 0.125}], "energy_above_that_mixture_meV_per_atom": 51}, "notes_on_the_results": {"notes": ["DFT reaches this structure both by itself and after a learned potential has taken the relaxation's first steps. No distortion of lower symmetry was looked for, except any that an order of spins or orbitals brings, so the crystal may be unstable against one.", "No lower state came from starting with parallel spins."]}, "run_times": {"relaxation_and_ground_state": ["The learned potential PET-MAD, first guess at the structure, which DFT may not use (8 atoms): 13 s on 4 vCPUs (AMD EPYC).", "r²SCAN single point, 3 runs (8 atoms): from 13 s to 18 s (both of those: 80 k-points, spin-polarised) on 4 vCPUs (AMD EPYC), summing to 47 s.", "r²SCAN single point, 2 runs (8 atoms, 280 k-points, spin-polarised, light settings): 8 to 10 s each on 16 vCPUs (AMD EPYC).", "r²SCAN relaxation, 5 runs (8 atoms): from 12 s (120 k-points, 9 steps) to 34 s (770 k-points, 8 steps) on 16 vCPUs (AMD EPYC), summing to 1.8 min.", "r²SCAN single point with band energies (8 atoms, 378 k-points, bands at 944 k-points): 18 s on 16 vCPUs (AMD EPYC).", "Together these used 42 vCPU-minutes."]}}